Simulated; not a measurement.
{"formula": "In4As3P", "space_group": "Pmm2", "property": "a calculation that gave no result", "of": {"calculation": "a switching path"}, "method": {"name": "a switching path, for the crystal as relaxed in r²SCAN+rVV10", "program": "The DFT code for the ground state"}, "caution": "The crystal's structure or ground state is in some doubt; see the notes after the results.", "structure": {"cell": {"a": 4.264, "b": 8.531, "c": 6.032}, "sites": [["In", "1a", 0, 0, 0], ["In", "1b", 0, 0.5, 0.0151], ["In", "2h", 0.5, 0.2559, 0.4998], ["As", "1c", 0.5, 0, 0.2544], ["As", "2g", 0, 0.2536, 0.7538], ["P", "1d", 0.5, 0.5, 0.2532]], "relaxed_in": "r²SCAN+rVV10", "starting_structure": "a calculated one from the Materials Project"}, "ground_state": {"method": "r²SCAN+rVV10", "program": "dft", "energy_above_hull_meV_per_atom": 2, "magnetic_order": "none"}, "notes_on_the_results": {"notes": ["The polarisation would be the change from a reference, a non-polar structure halfway to the reversed crystal, and each one that DFT was given couldn't be relaxed, or changed too far as it relaxed. The search found only far references, which take a large shear, or a shift of over 1.2 Å for some atom or 0.56 Å as a root mean square. A real crystal may well not switch by so long a route. Of three far references that were found, DFT was given only the nearest two.", "The remaining notes are on the crystal's structure and ground state.", "In r²SCAN+rVV10, a gap as narrow as this crystal's is often half the real one, or less."]}, "run_times": {"this_calculation": ["The learned potential PET-OMat, screening of polarisation-switching paths (8 atoms, 3 paths): 13 s on 4 vCPUs (AMD EPYC).", "r²SCAN+rVV10 relaxation, 6 runs (8 atoms): from 8 s (486 k-points, 4 steps) to 35 s (96 k-points, 23 steps) on 16 vCPUs (AMD EPYC), summing to 2.1 min.", "r²SCAN+rVV10 single point (8 atoms, 486 k-points): 10 s on 4 vCPUs (AMD EPYC).", "Together these used 35 vCPU-minutes."]}}